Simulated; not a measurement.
{"property": "binding energies and charge levels of a defect pair", "host": "germanium", "formula": "Ge", "space_group": "Fd-3m", "defect": "In on a site of Ge next to a vacancy of Ge", "symbol": "In_Ge–v_Ge", "method": "The defects' values and the gaps are calculated by DFT, and not measured. The main ones are the hybrid HSE06's, with r²SCAN's beside them where those were obtained. The program is the DFT code, a plane-wave PAW code, at 420 eV, with one mean-value k-point in each supercell. In every functional the cell is held at r²SCAN's lattice, and the host's sites and the distances between them are r²SCAN's. At each charge r²SCAN relaxed many starts in the small cell (sites, bonds made or broken, spins and random moves), and the best of those in the main cell. HSE06 then relaxed the best few at the charges that might be stable, with further starts where a carrier might settle on one atom. In the main cell the lowest states' energies add r²SCAN's change from that k-point to a 2×2×2 mesh. Charged cells have Kumagai and Oba's correction (Phys. Rev. B 89, 195205), by our own code, with the static permittivity. Band edges are the perfect crystal's in the same functional, a hybrid's from a coarse mesh plus r²SCAN's change to a fine one, and they aren't shifted to the measured gap. As a check of the size, r²SCAN's lowest structures were relaxed again in the large cell. There is no spin–orbit coupling, dispersion term or vibrational energy. Each run's spin is collinear and fixed. Open shells with no net spin were tried only on dangling bonds in a covalent crystal, or where some moments had turned over by themselves. Holes on separate anions were mostly tried only with parallel spins, so their net spin is undecided.", "known_error": "Against 60 measured levels of pairs, most of them in Si and none a deep one in an oxide, this method's HSE06 missed by 0.09 eV on average and by at most 0.42, so close levels or spins may be in the wrong order, and 14 of the 60 came out metastable or at or beyond a band's edge. Against 18 measured binding energies HSE06 missed by 0.21 eV on average and by at most 0.74, nearly always binding too strongly. Other functionals' values weren't checked against measurements. Levels in wide-gap oxides and nitrides are probably less sure, since they move with the share of exact exchange. The large cell moved about 95% of r²SCAN's levels and bindings by 0.09 eV or less, though it tends to move a layered host's further. Searching 61 defects again, with three times the random moves, found a lower state in HSE06 for 5 of them, by 0.2 to 0.5 eV, and at 7 of 183 stable charges.", "definitions": "The two parts are nearest neighbours of their kinds of site, and an interstitial lies beside its partner or on an atom beside it. A binding energy is the separate parts' energy less the pair's, so it's positive where they attract. At a fixed charge the parts share it in the cheapest way that their counted states allow, which may leave a hole (h⁺) or an electron (e⁻) to the crystal. At a given Fermi level each has its own stable charge, and electrons come and go at that level. A neutral defect is the lowest of its neutral state and its charged ones with their carriers given to the crystal, at the band's edge or self-trapped. Each charge has the lowest sites, shape and spin that were found for it, so a level may join states on unlike sites. Levels are thermodynamic. Stable charges, structures and unlabelled values are HSE06's. A level at or just beyond an edge is of a localised state, and may lie inside the real gap, above all where HSE06's is too narrow. Another functional's values are for the same charges, from its own valence band, and may lie outside its own gap. They're left out where no such state was obtained in it, or its lowest isn't counted. A state isn't counted if a carrier has over 30% of its weight spread on the far half of the atoms, so shallow, hydrogen-like levels are missing, and such a donor or acceptor shows as charged across the gap. Nor is one in which the host breaks down at an extreme charge, by joining its anions with more holes than the parts bring or by further atoms leaving their sites, though most that have a milder charge's shape do count, as do most pairs with v_O at +2. Such states weren't searched in full. A state's energy is its cell's less the perfect cell's, with its electrons exchanged at the valence band's top and no reservoir for its atoms. Its nearest atoms are in Å from its middle. An atom's moment is the spin in its share of the cell, which can be a neighbour's dangling bond's. A small v is a vacancy.", "notes_with_values_in_HSE06_unless_they_name_another_method": ["Some of these results are doubtful; see the notes after them."], "band_gap_eV": {"HSE06": 0.75, "r2SCAN": 0.35}, "binding_energies": {"at_fixed_charge": [{"reaction": "In_Ge(-1) + v_Ge(0) + h⁺ → In_Ge–v_Ge(0)", "binding_eV": {"HSE06": 1.61}}, {"reaction": "In_Ge(-1) + v_Ge(0) → In_Ge–v_Ge(-1)", "binding_eV": {"HSE06": 1.48, "r2SCAN": 1.34, "r2SCAN_in_the_large_cell": 1.34}}, {"reaction": "In_Ge(-1) + v_Ge(-1) → In_Ge–v_Ge(-2)", "binding_eV": {"HSE06": 1.27, "r2SCAN": 1.16, "r2SCAN_in_the_large_cell": 1.18}}, {"reaction": "In_Ge(-1) + v_Ge(-2) → In_Ge–v_Ge(-3)", "binding_eV": {"HSE06": 1.03, "r2SCAN": 0.95, "r2SCAN_in_the_large_cell": 1.05}}], "by_fermi_level_in_HSE06": [{"fermi_level": "the valence band's top", "reaction": "In_Ge(-1) + v_Ge(0) → In_Ge–v_Ge(0) + e⁻", "binding_eV": {"HSE06": 1.61}}, {"fermi_level": "mid-gap", "reaction": "In_Ge(-1) + v_Ge(-2) → In_Ge–v_Ge(-2) + e⁻", "binding_eV": {"HSE06": 1.23}}, {"fermi_level": "the conduction band's bottom", "reaction": "In_Ge(-1) + v_Ge(-4) → In_Ge–v_Ge(-3) + 2 e⁻", "binding_eV": {"HSE06": 0.82}}], "between_neutral_defects_in_HSE06": {"binding_eV": {"HSE06": 1.61}, "with_their_carriers_in_the_crystal": ["In_Ge(-1)"]}, "further_apart_in_r2SCAN": {"charge": -1, "about": "Some pairings beyond nearest neighbours, on the nearest pair's kinds of site, each relaxed once at its spin, with no search. A negative energy means that it's bound more strongly.", "pairings": [{"sites_apart_Å": 4.71, "energy_above_the_nearest_pair_eV": {"r2SCAN": 1.4}}, {"sites_apart_Å": 5.68, "energy_above_the_nearest_pair_eV": {"r2SCAN": 1.38}}]}}, "stable_charges_in_HSE06": [0, -1, -2, -3], "charge_transition_levels": [{"transition": "(0/-1)", "above_valence_band_eV": {"HSE06": 0.13}, "below_conduction_band_in_HSE06_eV": 0.61}, {"transition": "(-1/-2)", "above_valence_band_eV": {"HSE06": 0.37, "r2SCAN": 0.28, "r2SCAN_in_the_large_cell": 0.26}, "below_conduction_band_in_HSE06_eV": 0.38}, {"transition": "(-2/-3)", "above_valence_band_eV": {"HSE06": 0.58, "r2SCAN": 0.46, "r2SCAN_in_the_large_cell": 0.37}, "below_conduction_band_in_HSE06_eV": 0.17}], "parts_alone": {"In_Ge": {"stable_charges_in_HSE06": [-1], "charge_transition_levels": []}, "v_Ge": {"stable_charges_in_HSE06": [0, -1, -2, -3, -4], "charge_transition_levels": [{"transition": "(0/-1)", "above_valence_band_eV": {"HSE06": 0.17, "r2SCAN": 0.11, "r2SCAN_in_the_large_cell": 0.1}, "below_conduction_band_in_HSE06_eV": 0.58}, {"transition": "(-1/-2)", "above_valence_band_eV": {"HSE06": 0.33, "r2SCAN": 0.24, "r2SCAN_in_the_large_cell": 0.24}, "below_conduction_band_in_HSE06_eV": 0.42}, {"transition": "(-2/-3)", "above_valence_band_eV": {"HSE06": 0.58, "r2SCAN": 0.46, "r2SCAN_in_the_large_cell": 0.39}, "below_conduction_band_in_HSE06_eV": 0.17}, {"transition": "(-3/-4)", "above_valence_band_eV": {"HSE06": 0.71, "r2SCAN": 0.59, "r2SCAN_in_the_large_cell": 0.55}, "below_conduction_band_in_HSE06_eV": 0.04}], "levels_at_or_just_beyond_an_edge_in_HSE06": [{"transition": "(+1/0)", "above_valence_band_eV": {"HSE06": -0.02, "r2SCAN": -0.18, "r2SCAN_in_the_large_cell": -0.07}, "below_conduction_band_in_HSE06_eV": 0.77}]}}, "states": [{"method": "HSE06, with r²SCAN's change to the finer mesh in its energy", "charge": 0, "stable_for_fermi_levels_eV": [0.0, 0.13], "net_spin_μB": 1, "structure": "One In lies between the sites, with 6 Ge at 2.88 to 2.91 Å. A 4-fold site of Ge is empty, 1.23 Å from the In. A 4-fold site of Ge is empty, 1.22 Å from the In. The two empty sites are 2.46 Å apart. Its largest moments, in μB, are 0.16 on Ge and 0.16 on Ge.", "energy_eV": {"HSE06": 2992.639}, "of_which_Kumagai_Oba_correction_eV": 0, "nearest_atoms": ["In 0.00 0.00 0.00", "Ge -1.97 -0.71 1.97", "Ge 1.97 0.71 -1.98", "Ge -1.99 2.00 -0.72", "Ge 0.72 2.00 1.99", "Ge 1.99 -2.00 0.72", "Ge -0.72 -2.00 -1.99"]}, {"method": "HSE06, with r²SCAN's change to the finer mesh in its energy", "charge": -1, "stable_for_fermi_levels_eV": [0.13, 0.37], "net_spin_μB": 0, "structure": "One In lies between the sites, with 6 Ge at 2.84 to 2.90 Å. A 4-fold site of Ge is empty, 1.23 Å from the In. A 4-fold site of Ge is empty, 1.22 Å from the In. The two empty sites are 2.46 Å apart.", "energy_eV": {"HSE06": 2992.773}, "of_which_Kumagai_Oba_correction_eV": 0.133, "nearest_atoms": ["In 0.00 0.00 0.00", "Ge -1.95 -0.67 1.95", "Ge 1.95 0.68 -1.95", "Ge 1.96 -2.00 0.73", "Ge -1.96 2.00 -0.73", "Ge 0.72 2.00 1.97", "Ge -0.73 -2.00 -1.96"], "next_state_found": {"method": "HSE06, with r²SCAN's change to the finer mesh in its energy", "higher_by_eV": {"HSE06": 0.08}, "net_spin_μB": 2, "structure": "One In lies between the sites, with 6 Ge at 2.88 Å. A 4-fold site of Ge is empty, 1.23 Å from the In. A 4-fold site of Ge is empty, 1.22 Å from the In. The two empty sites are 2.46 Å apart. Its largest moments, in μB, are 0.16 on Ge, 0.16 on Ge, 0.13 on Ge, 0.13 on Ge, 0.13 on Ge and 0.13 on Ge."}}, {"method": "HSE06, with r²SCAN's change to the finer mesh in its energy", "charge": -2, "stable_for_fermi_levels_eV": [0.37, 0.58], "net_spin_μB": 1, "structure": "One In lies between the sites, with 6 Ge at 2.84 to 2.87 Å. A 4-fold site of Ge is empty, 1.22 Å from the In. A 4-fold site of Ge is empty, 1.24 Å from the In. The two empty sites are 2.46 Å apart. Its largest moments, in μB, are 0.10 on Ge, 0.10 on Ge, 0.10 on Ge and 0.10 on Ge.", "energy_eV": {"HSE06": 2993.145}, "of_which_Kumagai_Oba_correction_eV": 0.37, "nearest_atoms": ["In 0.00 0.00 -0.01", "Ge -1.95 -1.95 0.68", "Ge 1.95 1.95 -0.68", "Ge 1.95 -0.72 1.97", "Ge -0.72 1.95 1.97", "Ge 0.73 -1.96 -1.97", "Ge -1.96 0.73 -1.97"]}, {"method": "HSE06, with r²SCAN's change to the finer mesh in its energy", "charge": -3, "stable_for_fermi_levels_eV": [0.58, 0.75], "net_spin_μB": 0, "structure": "One In lies between the sites, with 6 Ge at 2.83 to 2.84 Å. A 4-fold site of Ge is empty, 1.24 Å from the In. A 4-fold site of Ge is empty, 1.22 Å from the In. The two empty sites are 2.46 Å apart.", "energy_eV": {"HSE06": 2993.724}, "of_which_Kumagai_Oba_correction_eV": 0.726, "nearest_atoms": ["In 0.00 0.00 -0.01", "Ge 1.95 1.95 -0.68", "Ge -1.95 -1.95 0.69", "Ge 1.95 -0.71 1.93", "Ge -0.71 1.95 1.93", "Ge 0.72 -1.95 -1.93", "Ge -1.95 0.72 -1.93"]}], "search": {"charges_tried": [-5, -4, -3, -2, -1, 0, 1], "r2SCAN_relaxations_in_the_small_cell": 275, "r2SCAN_relaxations_in_the_main_cell": 14, "HSE06_relaxations": 5}, "host_crystal": {"lattice": "relaxed in r²SCAN", "primitive_cell_Å": ["0.0000 2.8377 -2.8377", "-2.8373 -2.8377 0.0000", "0.0000 2.8377 2.8377"], "atoms_Å": ["Ge -2.1280 0.7094 -2.1283", "Ge -0.7093 2.1283 2.1283"], "static_permittivity_in_r2SCAN_xx_yy_zz": [17.6, 17.6, 17.6], "supercells": {"small": {"atoms": 64, "nearest_image_Å": 11.3}, "main": {"atoms": 216, "nearest_image_Å": 17.0, "matrix": [[3, 6, 3], [3, 0, 3], [3, 0, -3]], "k_point": [0.23, -0.23, -0.25]}, "large": {"atoms": 440, "nearest_image_Å": 23.7}}}, "notes_on_the_results": {"notes_with_values_in_HSE06_unless_they_name_another_method": ["In_Ge–v_Ge(-1) has another spin within 0.1 eV, so its spin is undecided.", "v_Ge(0) has another spin within 0.1 eV, so its spin is undecided.", "v_Ge(-1) has another spin within 0.1 eV, so its spin is undecided.", "v_Ge(-2) has another spin within 0.1 eV, so its spin is undecided."]}, "run_times": ["search of many r²SCAN relaxations, four at a time, in the small cell, 12 runs (63 to 64 atoms): 621 to 3,512 s each on 16 vCPUs (AMD EPYC).", "r²SCAN relaxation, in the main cell: 79 s on 32 vCPUs (AMD EPYC).", "r²SCAN relaxation, in the main cell, 17 runs: 6 to 14 s each on one H100.", "HSE06 band edges, in the primitive cell (2 atoms): 10 s on 32 vCPUs (AMD EPYC).", "r²SCAN band edges, in the primitive cell, 2 runs (2 atoms): 6 to 20 s each on 32 vCPUs (AMD EPYC).", "HSE06 relaxation, in the main cell, 6 runs: 16 to 43 s each on one H100.", "r²SCAN single point, in the main cell on 2×2×2 k-points: 239 s on 32 vCPUs (AMD EPYC).", "r²SCAN single point, in the main cell on 2×2×2 k-points, 14 runs: 11 to 21 s each on one H100.", "r²SCAN single point, in the main cell, 5 runs: 5 to 8 s each on one H100.", "r²SCAN relaxation, in the large cell, 5 runs: 14 to 33 s each on one H100."]}